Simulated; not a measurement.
{"formula": "Rb3(O2)2F", "space_group": "Immm", "property": "band gap", "method": {"name": "HSE06, without phonons or spin–orbit coupling", "program": "dft", "known_error": "We have no test on such magnets, and in our tests on 44 magnetic insulators of 3d metals HSE06 missed the measured gap by 0.7 eV on average."}, "notes": ["The least direct gap is taken within one spin.", "HSE06's band edges were sought on its k-mesh, at points where the ground state's bands lie at or near their edges, and where its own levels pointed to a narrower gap. So a place that symmetry doesn't fix is usually taken from those bands, and is only rough.", "Coordinates of k are in the reciprocal axes of the conventional cell.", "The remaining notes are on the crystal's structure and ground state.", "r²SCAN can choose the wrong magnetic order, or give one to a crystal that really has none."], "caution": "The crystal's structure or ground state is in some doubt; see the notes after the results.", "values": {"band_gap_eV": 2.07, "gap_type": "indirect", "valence_top_at": "Γ", "conduction_bottom_at": "zone-boundary point k = (0.5, 0.5, 0)", "least_direct_gap_eV": 2.31, "least_direct_gap_at": "near k = (0.29, 0, 0)", "sizes_of_the_largest_moments_within_atomic_spheres_μB": {"O": 0.34}}, "structure": {"cell": {"a": 3.931, "b": 4.195, "c": 20.115}, "sites": [["Rb", "2a", 0, 0, 0], ["Rb", "4i", 0, 0, 0.3419], ["O", "4i", 0, 0, 0.1355], ["O", "4i", 0, 0, 0.2017], ["F", "2c", 0.5, 0.5, 0]], "relaxed_in": "r²SCAN", "starting_structure": "a calculated one from the Alexandria database"}, "ground_state": {"method": "r²SCAN", "program": "dft", "energy_above_hull_meV_per_atom": 27, "band_gap_eV": 0.38, "magnetic_order": "ferromagnetic", "kind_of_order_is_decided_in_this_method": false}, "notes_on_the_results": {"notes": ["Both edges belong to the minority spin.", "The remaining notes are on the crystal's structure and ground state.", "The crystal's relaxation began in space group C2/m with 8 atoms in the primitive cell, and ended within 0.03 Å of the higher symmetry of space group Immm.", "The magnetic order is undecided, since the lowest states are too close to rank with confidence."]}, "run_times": {"this_property": ["HSE06 single point with band energies (8 atoms, 49 k-points, bands at 7 k-points, spin-polarised): 13 s on 16 vCPUs (AMD EPYC 9R45)."]}}